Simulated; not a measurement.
{"formula": "Cs2TlCu2F7", "space_group": "I4/mmm", "property": "relaxed structure and formation energy", "method": {"name": "r²SCAN", "program": "our DFT code", "known_error": "On oxides and halides in our tests, it missed measured formation enthalpies by 0.07 eV per atom and volumes by 1% on average. Its competing phases and elements may have used any of our builds. Put on one zero, their energies agreed within 0.13 meV per atom in nine of ten, but about one magnetic run in fifty ended in another state."}, "notes": ["A learned potential took the relaxation's first steps, and DFT finished it. No distortion of lower symmetry was looked for, except any that an order of spins or orbitals brings, so the crystal may be unstable against one.", "The values with spin–orbit coupling rest on a further run, with no atom moved and the spins started along c. All the others leave it out. In our tests on six compounds, our DFT code and VASP differed by 0.01 eV per atom on average in the coupling's effect on the formation energy.", "The hull is built from a list of measured and predicted phases of these elements, in the same method. Most of those were relaxed by a learned potential and then loosely by DFT, which in a few left the potential's cell as it was.", "In our tests the cohesive energies of 22 transition metals missed by 0.4 eV per atom on average, and a compound carries its elements' errors in proportion.", "Without spin–orbit coupling, which lowers free atoms of Tl, Pb, Bi and Po, the cohesive energy is too high.", "The states at the Fermi level are averaged over about 0.1 eV.", "A label such as F1 counts that element's sites, in the structure's order.", "The formation energy is relative to bcc Cs, hcp Tl, fcc Cu and F₂ molecules.", "Our list of phases has no other structure of this formula, so none was compared.", "Without a U, r²SCAN can turn an insulating oxide or halide with moments into a metal.", "r²SCAN can give a metal moments that are too large, or that the real one lacks, and can choose the wrong order."], "caution": "Some of these results are doubtful; see the notes after them.", "structure": {"cell": {"a": 4.268, "c": 22.013}, "sites": [["Cs", "4e", 0, 0, 0.1822], ["Tl", "2a", 0, 0, 0], ["Cu", "4e", 0, 0, 0.4124], ["F", "2b", 0, 0, 0.5], ["F", "4e", 0, 0, 0.3263], ["F", "8g", 0, 0.5, 0.0882]], "relaxed_in": "r²SCAN", "before_relaxation": {"source": "a calculated one from the Alexandria database", "space_group": "I4/mmm", "cell": {"a": 4.269, "c": 22.8}, "sites": [["Cs", "4e", 0, 0, 0.183], ["Tl", "2a", 0, 0, 0], ["Cu", "4e", 0, 0, 0.4116], ["F", "2b", 0, 0, 0.5], ["F", "4e", 0, 0, 0.3244], ["F", "8g", 0, 0.5, 0.0892]]}}, "values": {"formation_energy_eV_per_atom": -2.242, "energy_above_hull_meV_per_atom": 39, "cohesive_energy_eV_per_atom": 3.69, "band_gap_eV": 0.0, "states_at_fermi_level_per_eV_per_atom": 0.14, "unenhanced_sommerfeld_coefficient_mJ_per_K2_per_mol_of_atoms": 0.33, "density_g_per_cm3": 6.05, "volume_Å3_per_atom": 16.71, "magnetic_order": "antiferromagnetic", "kind_of_order_is_decided_in_this_method": true, "net_moment_μB_per_formula_unit": 0.0, "formation_energy_with_spin_orbit_eV_per_atom": -2.226, "band_gap_with_spin_orbit_eV": 0.0, "states_at_fermi_level_with_spin_orbit_per_eV_per_atom": 0.14, "dimensions_of_bonding": 3, "is_polar": false, "nearest_neighbours_Å": {"Cu–F": 1.9, "Tl–F": 2.89, "Cs–F": 2.97}, "neighbours": {"Cs": "9 F (4 at 2.97, 4 at 3.02 and 1 at 3.17 Å)", "Tl": "12 F (8 at 2.89 and 4 at 3.02 Å) [TlF₁₂ cuboctahedron]", "Cu": "6 F (1 at 1.90, 1 at 1.93 and 4 at 2.13 Å) [CuF₆ octahedron, uneven bonds]", "F1": "2 Cu at 1.93 Å (180° apart) and 4 Tl at 3.02 Å", "F2": "1 Cu at 1.90 Å and 5 Cs (4 at 3.02 and 1 at 3.17 Å)", "F3": "2 Cu at 2.13 Å (179° apart), 2 Tl at 2.89 Å and 2 Cs at 2.97 Å"}, "shortest_distances_of_other_pairs_Å": {"Tl–Cu": 3.58, "Cs–Cu": 3.67, "Cu–Cu": 3.86}, "lowest_mixture_of_other_formulas": [{"formula": "Cs2CuF4", "space_group": "Cmce", "share_of_atoms": 0.583, "formation_energy_eV_per_atom": -2.546, "structure_is_by_analogy": true}, {"formula": "TlCuF3", "space_group": "I4/mcm", "share_of_atoms": 0.417, "formation_energy_eV_per_atom": -1.91, "structure_is_from": "our own calculations"}], "energy_above_that_mixture_meV_per_atom": 39}, "notes_on_the_results": {"notes": ["Through its 12 F, Tl shares faces with 4 Tl and 8 Cu, and corners with 4 Tl. Through its 6 F, Cu shares faces with 4 Tl, and corners with 5 Cu (Cu–F–Cu 179 to 180°). That count leaves out Cs.", "The Cu ions lie on a symmetry axis and, by a rough count from the net moment, may have their d level partly filled, and no run started from a Jahn–Teller distortion that alternates from ion to ion. So r²SCAN could have missed a gap that needs such a distortion, or an order of the orbitals or charges."]}, "run_times": {"relaxation_and_ground_state": ["The learned potential PET-MAD, first guess at the structure, which DFT may not use (12 atoms): 9 s on 4 vCPUs (AMD EPYC).", "Our DFT code, r²SCAN single point, 8 runs: from 8 s (12 atoms, 100 k-points, light settings) to 26 s (24 atoms, 50 k-points, spin-polarised, light settings) on 4 vCPUs (Intel Xeon), summing to 2.2 min.", "Our DFT code, r²SCAN single point, 7 runs (spin-polarised): from 5 s (24 atoms, 64 k-points, light settings) to 39 s (24 atoms, 288 k-points) on 16 vCPUs, summing to 2.4 min.", "Our DFT code, r²SCAN relaxation, 4 runs (spin-polarised): from 10 s (12 atoms, 243 k-points, 8 steps) to 21 s (24 atoms, 60 k-points, 6 steps) on 16 vCPUs, summing to 62 s.", "Our DFT code, r²SCAN single point with band energies, 3 runs (12 atoms, 576 k-points, spin-polarised): from 17 s (bands at 127 k-points) to 59 s (bands at 346 k-points) on 16 vCPUs, summing to 94 s.", "Our DFT code, r²SCAN single point with density of states (12 atoms, 147 k-points, 1,176-point k-mesh for the density of states, spin-polarised): 11 s on 16 vCPUs (AMD EPYC).", "Our DFT code, r²SCAN+SOC single point with density of states (12 atoms, 147 k-points, 1,176-point k-mesh for the density of states): 68 s on 16 vCPUs (Intel Xeon).", "Together these used 1.8 vCPU-hours."]}}